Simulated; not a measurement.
{"material": "amorphous Sb₂₇As₁₇Ge₁₂Se₄₄", "nominal_atomic_percent": {"As": 17.0, "Ge": 12.0, "Sb": 27.0, "Se": 44.0}, "how_its_cells_were_made": "A learned potential (a NEP) cooled 6 melts of about 100 atoms (starting temperature 1200 K) at 0.7 K/ps, under 0.3 GPa, and another, PET-MAD, annealed them. VASP, in r²SCAN+rVV10 without spin, then relaxed each glass's atoms and volume at 0 K. The melts were cooled under a load, which was chosen to bring six trial glasses near their measured densities. So fast a quench leaves more disorder than a real glass has, and the composition may really crystallise or unmix.", "cell": "Number 4 of 6. One cell's values scatter about the glass's.", "atoms_in_the_cell": {"As": 17, "Ge": 12, "Sb": 27, "Se": 44}, "structure": {"method": "A learned potential's quench, last relaxed in r²SCAN+rVV10 by our DFT code.", "cubic_cell_side_angstrom": 14.185, "positions_angstrom": {"As": [[8.34, 13.04, 6.35], [6.92, 1.65, 8.24], [13.45, 5.92, 10.19], [6.05, 13.76, 5.74], [6.77, 11.81, 2.35], [9.85, 0.65, 10.45], [3.56, 3.1, 4.7], [13.35, 3.47, 9.93], [5.07, 13.0, 7.93], [1.39, 11.77, 7.2], [8.96, 1.19, 6.94], [11.63, 6.79, 8.68], [7.43, 12.36, 8.59], [4.93, 1.77, 3.17], [7.45, 0.16, 10.12], [6.53, 5.49, 3.8], [5.25, 11.94, 4.31]], "Ge": [[1.01, 7.3, 3.07], [9.8, 3.81, 4.54], [7.2, 7.89, 3.45], [11.94, 5.64, 12.14], [3.86, 13.71, 3.3], [9.05, 11.05, 3.29], [10.27, 12.23, 1.2], [12.81, 8.73, 7.61], [0.66, 10.27, 5.37], [6.55, 8.0, 0.03], [1.28, 11.55, 2.02], [10.38, 8.06, 10.44]], "Sb": [[13.84, 10.74, 9.0], [6.97, 4.13, 1.45], [7.55, 9.79, 10.88], [0.1, 2.45, 7.49], [0.67, 3.31, 12.17], [4.43, 9.58, 9.81], [8.28, 7.16, 6.94], [13.46, 13.61, 0.72], [4.69, 3.44, 10.95], [9.76, 1.55, 13.0], [3.85, 10.69, 7.19], [11.7, 12.39, 7.84], [11.37, 5.96, 1.93], [2.69, 1.08, 7.75], [12.43, 11.01, 4.33], [1.6, 0.88, 10.47], [2.54, 6.21, 9.2], [5.88, 5.39, 6.8], [3.78, 2.0, 0.78], [1.14, 2.22, 4.0], [3.85, 5.6, 3.57], [4.26, 10.41, 13.65], [12.76, 5.42, 5.65], [6.75, 13.83, 13.9], [12.73, 13.01, 11.33], [10.26, 3.12, 9.37], [0.32, 7.97, 13.91]], "Se": [[8.14, 7.27, 10.48], [13.25, 8.54, 1.93], [1.59, 10.37, 13.92], [12.67, 0.99, 12.8], [12.5, 13.3, 5.57], [11.18, 7.82, 12.66], [2.08, 8.61, 10.3], [7.18, 9.08, 5.54], [1.76, 13.88, 4.42], [5.4, 8.65, 2.04], [12.94, 0.22, 9.07], [7.08, 2.06, 13.04], [10.06, 10.38, 10.17], [11.37, 14.17, 2.14], [2.59, 5.09, 11.69], [1.13, 12.78, 11.64], [11.66, 3.02, 5.8], [11.13, 9.55, 6.07], [4.7, 7.95, 12.71], [0.47, 8.02, 6.26], [1.29, 2.44, 1.4], [4.55, 4.5, 0.54], [13.53, 5.07, 3.18], [7.96, 9.81, 13.5], [7.55, 14.12, 2.17], [5.13, 6.39, 9.25], [9.12, 8.77, 2.33], [9.96, 4.34, 11.7], [3.18, 12.96, 1.14], [10.16, 3.58, 2.2], [7.67, 3.73, 9.12], [4.34, 11.67, 11.36], [9.67, 6.21, 4.8], [0.95, 4.69, 6.5], [2.34, 9.97, 3.68], [2.11, 6.7, 0.95], [3.99, 6.89, 5.87], [7.96, 6.09, 0.03], [9.2, 13.02, 13.18], [13.05, 4.89, 14.04], [12.27, 11.42, 14.13], [3.95, 1.08, 11.59], [7.93, 2.49, 5.16], [3.75, 3.33, 8.5]]}}, "density": {"method": "The volume that VASP's r²SCAN+rVV10 gave after the learned potential's quench.", "known_error": "It was about 4% under the measured density in 32 chalcogenide glasses and films.", "g_per_cm3": 5.18}, "thermal_conductivity": {"method": "Calculated by the harmonic theory of Allen and Feldman, in r²SCAN+rVV10 without spin, by our plane-wave PAW DFT code. That relaxed the cell's atoms again at its volume, to 0.003 eV/Å, and found its force constants by perturbation theory, at 300 eV and Γ. They were interpolated to 4×4×4 wavevectors. The long-ranged forces of the Born charges are left out in this cell, where the filled and empty levels at that k-point, which may be a defect's, lie within 0.5 eV, and the levels there are smeared by 0.05 eV. A mode's diffusivity sums its couplings to the others by the heat flux, and we gave that sum's delta function a Gaussian's standard deviation of 0.38 meV, which is four spacings of the lower half of the modes. The modes have Bose–Einstein statistics, and the structure is frozen at every temperature. Anharmonicity, the long free paths of sound waves, any electrons' heat and a film's interfaces are left out.", "known_error": "It usually reads low, and it failed its check on changes. For about 35 chalcogenide glasses and films at room temperature, it gave a median of about 0.75 of the measured value, and 0.6 to 1.15 for eight in ten. Most bulk selenides read about 0.7, as did Ge₂Sb₂Te₅, the best-measured film, while one laboratory's films and two Te-rich glasses mostly read high. It followed the changes among bulk Ge–Ga–Se glasses, but among like tellurides it did worse than assuming none. Other temperatures are unchecked, and many such glasses soften or crystallise below 600 K.", "at_300_k_w_per_m_k": 0.154, "along_x_y_and_z_at_300_k_w_per_m_k": [0.153, 0.15, 0.161], "by_temperature_w_per_m_k": {"100 K": 0.141, "150 K": 0.149, "200 K": 0.152, "250 K": 0.154, "300 K": 0.154, "400 K": 0.155, "500 K": 0.156, "600 K": 0.156}}, "run_times": ["r²SCAN+rVV10 relaxation, perturbation theory and Allen–Feldman sums in our DFT code (100 atoms): 908 s on 16 vCPUs (AMD EPYC)."]}